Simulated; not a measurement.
{"formula": "Pb2ZrTiO6", "space_group": "I4mm", "property": "core-level binding energy in X-ray photoemission", "of": {"line": "O 1s"}, "method": {"name": "HSE06 without the valence electrons' spin–orbit coupling, with a core electron taken out of one atom in a supercell of 80 atoms, and the valence electrons relaxed (ΔSCF)", "program": "dft", "known_error": "In our tests without moments, this calculation in HSE06 missed 25 measured lines of B to Ti by 0.45 eV on average, mostly on the low side."}, "notes": ["The hole leaves the supercell charged. The DFT code adds 0.34 eV for its periodic images, with the electrons' permittivity of 5.8 to 6.1 that it gives in r²SCAN.", "Counted from the valence band's top, an energy tells as much of that top as of the atom's charge, and a spectrum that is counted from the Fermi level would lie higher.", "The sites of O are numbered as the structure lists them, and a value without a site is the mean over its atoms.", "The energies are the calculation's own, with no measured line to set their scale. In the supercell, the DFT code's search for a lower state of the electrons was off. Satellites, vibrations and surfaces are left out.", "The remaining notes are on the crystal's structure and ground state.", "The gap in r²SCAN is typically 20 to 30% too narrow, by our tests."], "caution": "The crystal's structure or ground state is in some doubt; see the notes after the results.", "values": {"binding_energy_from_the_valence_band_top_eV": 526.89, "binding_energy_from_the_valence_band_top_by_site_eV": {"O1": 526.57, "O2": 526.85, "O3": 526.99}, "counted_from": "the valence band's top"}, "structure": {"cell": {"a": 5.679, "c": 8.428}, "sites": [["Pb", "4b", 0, 0.5, 0], ["Zr", "2a", 0, 0, 0.2235], ["Ti", "2a", 0, 0, 0.7208], ["O", "2a", 0, 0, 0.4527], ["O", "2a", 0, 0, 0.9351], ["O", "8c", 0.2427, 0.2427, 0.6829]], "relaxed_in": "r²SCAN", "starting_structure": "an ordered model of a disordered alloy, made by putting other elements into a structure from the Materials Project or the Crystallography Open Database and relaxing it with the learned potential PET-OMat"}, "ground_state": {"method": "r²SCAN", "program": "dft", "energy_above_hull_meV_per_atom": 31, "magnetic_order": "none"}, "notes_on_the_results": {"notes": ["The same calculation in plain r²SCAN gives a mean of 528.00 eV. Part of that difference is the core's own, and alike in all of the element's crystals.", "The remaining notes are on the crystal's structure and ground state.", "Another structure of this formula, one from the Materials Project in space group P4mm, lies 10 meV per atom below the crystal."]}, "run_times": {"this_property": ["HSE06 single point (10 atoms, 32 k-points): 13 s on 16 vCPUs (AMD EPYC).", "r²SCAN DFPT permittivity and Born charges with their ground state (10 atoms, 5×5×5 k-mesh, 5×5×5 k-mesh for the density and further k-points of its own for the field's response): 9 s on 16 vCPUs (AMD EPYC).", "pydefect, image-charge correction: 1 s on 4 vCPUs (Intel Xeon).", "HSE06 ΔSCF core-level binding energy from a ground state and a spin-polarised core-hole run, 3 runs (80 atoms, 4 k-points): 13 to 24 min each on 32 vCPUs (AMD EPYC), summing to 57 min.", "r²SCAN single point (10 atoms, 32 k-points): 6 s on 4 vCPUs (AMD EPYC).", "r²SCAN ΔSCF core-level binding energy from a ground state and a spin-polarised core-hole run, 3 runs (80 atoms, 4 k-points): 49 to 61 s each on 16 vCPUs (AMD EPYC), summing to 2.8 min.", "Together these used 31 vCPU-hours."]}}